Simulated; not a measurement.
{"formula": "Y2Pt2O7", "space_group": "Fd-3m", "property": "dielectric response", "method": {"name": "r²SCAN perturbation theory, at 0 K", "program": "dft", "known_error": "In our tests against measurements, in r²SCAN, electronic permittivities over 5, in transition metals' compounds, were typically 16% too high (12 crystals), and static ones under 20 in those compounds were 13% off (10, mostly measured at room temperature)."}, "notes": ["The indices and the reflectance, at normal incidence, hold well below the gap and above the vibrations, and the polarisability is by Clausius and Mossotti's relation.", "Tensors have x along a and y in the plane of a and b, and a Born tensor is that of the atom at its site's listed position, with a row for each direction of the field. An element's sites are numbered in the structure's order.", "The listed frequencies are harmonic, at Γ and transverse, with each degenerate set given once. Stability away from Γ wasn't calculated.", "The values leave out spin–orbit coupling.", "The remaining notes are on the crystal's structure and ground state.", "In our tests on compounds of Rh, Ir, Pd, Pt or Au with oxygen or a halogen, the gap in r²SCAN was typically 30 to 50% narrower than HSE06's, which may itself be too wide."], "caution": "Some of these results are doubtful; see the notes after them.", "values": {"static_permittivity": 14.2, "electronic_permittivity": 6.37, "ionic_permittivity": 7.82, "refractive_index": 2.52, "principal_refractive_indices": [2.525, 2.525, 2.525], "birefringence": 0.0, "reflectance_below_the_gap": 0.187, "electronic_polarisability_Å3_per_formula_unit": 20.2, "static_permittivity_tensor": [[14.2, 0, 0], [0, 14.2, 0], [0, 0, 14.2]], "electronic_permittivity_tensor": [[6.37, 0, 0], [0, 6.37, 0], [0, 0, 6.37]], "born_charges_e": [{"site": "Y", "mean": 3.94, "tensor": [[3.94, -0.01, -0.01], [-0.01, 3.94, -0.01], [-0.01, -0.01, 3.94]]}, {"site": "Pt", "mean": 2.68, "tensor": [[2.68, -0.92, -0.92], [-0.92, 2.68, -0.92], [-0.92, -0.92, 2.68]]}, {"site": "O1", "mean": -2.63}, {"site": "O2", "mean": -1.77, "tensor": [[-1.31, 0, 0], [0, -1.99, -0.86], [0, -0.86, -1.99]]}], "infrared_active_frequencies_cm-1": [130, 179, 226, 334, 424, 560, 618], "permittivity_that_each_adds": [4.25, 0.13, 0.4, 0.45, 1.38, 0.17, 1.04], "other_optical_frequencies_cm-1": [106, 128, 175, 224, 230, 266, 342, 346, 382, 455, 461, 520, 521, 560, 568, 646, 653, 689], "highest_polar_longitudinal_frequency_cm-1": 682}, "structure": {"origin_choice": 2, "cell": {"a": 10.185}, "sites": [["Y", "16c", 0, 0, 0], ["Pt", "16d", 0.5, 0.5, 0.5], ["O", "8a", 0.125, 0.125, 0.125], ["O", "48f", 0.4102, 0.125, 0.125]], "relaxed_in": "r²SCAN", "starting_structure": "a calculated one from the Materials Project"}, "ground_state": {"method": "r²SCAN", "program": "dft", "energy_above_hull_meV_per_atom": 0, "magnetic_order": "none"}, "notes_on_the_results": {"notes": ["The k-mesh may be coarse for the vibrations. It wasn't refined further, since a small error in their forces would change the static permittivity by under 4%.", "Of the 7.82 that the ions add to the mean permittivity, 4.25 comes from the vibration at 130 cm⁻¹ (kinetic energy 53% Y and 41% Pt), 1.38 from that at 424 cm⁻¹ (88% O and 11% Y) and 1.04 from that at 618 cm⁻¹ (92% O). The polar vibrations' mean frequency, weighted by what each adds and taken over inverse squares, is 168 cm⁻¹.", "The lowest optical vibration's kinetic energy is 95% Y, and the highest one's 100% O.", "The structure's symmetry forbids piezoelectricity."]}, "run_times": {"this_property": ["r²SCAN DFPT Γ-point phonons, permittivity and Born charges with their ground state (22 atoms, 4×4×4 k-mesh, further k-points of its own for the field's response): 51 s on 16 vCPUs (AMD EPYC)."]}}